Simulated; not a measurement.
{"formula": "NbN", "space_group": "P-62m", "property": "optical response and colour of a metal", "method": {"name": "r²SCAN", "program": "dft", "known_error": "In our tests on 21 metals, its reflectance near 633 nm missed the measured one by 4 percentage points in the median, but by 19 to 28 in copper, TiN and AuAl₂, and in an earlier test by 38 in VN."}, "notes": ["The spectrum is that of independent particles, without local fields or spin–orbit coupling. The free electrons' damping isn't calculated, but taken as 0.1 eV. The transitions between bands are smeared by 0.1 eV, and their lifetimes, which would smooth peaks and dips, are left out.", "A reflectance is a flat surface's at normal incidence, and the colour is that of its mirror reflection in daylight. They and ε are means over polarisations. The film is free-standing and has that mean ε, and the sunlight is AM1.5G. The sphere is far smaller than the wavelength, and a value for a range is a mean over photon energy. The dip is the lowest clear local minimum from 390 to 750 nm, and its place is only rough.", "The lowest plasmon is taken as the first energy at which ε₁ rises through zero with an ε₂ under 2, or under 5 if that zero is sharp. The strongest peak of energy loss can lie far higher. Over 8 eV ε₁ often grazes zero, so the plasmon can be many eV wide, and another zero could have counted. Its energy hasn't been tested against measurement."], "structure": {"cell": {"a": 5.225, "c": 2.909}, "sites": [["Nb", "1a", 0, 0, 0], ["Nb", "2d", "1/3", "2/3", 0.5], ["N", "3f", 0.3907, 0, 0]], "relaxed_in": "r²SCAN", "starting_structure": "a calculated one from the Alexandria database"}, "values": {"unscreened_plasma_energy_of_free_electrons_eV": 3.07, "least_unscreened_plasma_energy_over_polarisations_eV": 2.99, "polarisation_of_plasmon_and_onset": "none, as they are those of the mean ε", "lowest_plasmon_eV": 15.31, "interband_onset_eV": 0.64, "reflectance_percent": {"450 nm": 42, "550 nm": 45, "633 nm": 43, "650 nm": 42}, "permittivity_at_633_nm": {"ε1": 14, "ε2": 13}, "dip_in_reflectance": {"wavelength_nm": 680, "reflectance_percent": 42}, "interband_ε2": {"0.5 eV": 0.07, "0.75 eV": 4.8, "1 eV": 28, "1.25 eV": 25, "1.5 eV": 17, "2 eV": 14, "3 eV": 19, "5 eV": 9.5}, "colour_CIELAB": {"L*": 73, "a*": -1, "b*": 1, "C*": 2}, "sunlight_absorbed_by_an_opaque_piece_percent": 53, "daylight_through_a_10_nm_film_percent": 26, "width_of_hyperbolic_range_eV": 0.0, "absorption_of_a_small_sphere_in_water_um2_per_um3": {"400 to 700 nm": 9.5, "700 to 1350 nm": 4.7}, "mean_interband_ε2_from_800_to_2500_nm": 17}, "measured": ["Measured on NbN (Fm-3m): plasma energy 8.89 eV (film, Drude-Lorentz fit to a published dielectric function).", "Measured on NbN (Fm-3m): plasma energy 10.6 eV (film, ellipsometry).", "Measured on NbN (Fm-3m): plasma energy 7.17 eV (film, 295 K, Drude-Lorentz fit to published optical spectra)."], "ground_state": {"method": "r²SCAN", "program": "dft", "energy_above_hull_meV_per_atom": 0, "magnetic_order": "none"}, "notes_on_the_results": {"notes": ["The free electrons' plasma energy is 3.07 eV (3.1 across c and 3.0 along c). The mean ε₁ first rises through zero at 0.54 eV, but with an ε₂ of 6.0 that is too damped to count as a plasmon. The lowest zero that is sharp, or has little loss, is the plasmon at 15.31 eV.", "Up to 8 eV, the mean ε₂ of the transitions between bands has local peaks of 28 at 1.1 eV, 20 at 3.4 eV and 12 at 6.7 eV. It first reaches 1 at 0.64 eV. A clear window, in which it stays under 1 just above the plasmon, is looked for only where the plasmon lies under 5 eV.", "At 633 nm, depending on the polarisation, it reflects 40% across c and 48% along c, a contrast of 8 points.", "Between 0.5 and 5 eV, a small sphere of it in water absorbs with its most prominent peak at 0.52 eV, where its cross-section for each volume is 8.3 μm² per μm³ and ε is −2.0 + 6.2i for the polarisation that absorbs most. By 5 eV that cross-section has risen further, to 41. The sphere's plasmon needs ε₁ near −3.5 and a small ε₂.", "From 3.46 eV to 4.76 eV, ε₁ is negative for one polarisation and positive for another. But to count as hyperbolic it has to be larger in size than ε₂ in both, and no such range is 0.05 eV wide. Within that stretch it comes nearest at 3.94 eV, where ε is 3.9 + 8.9i across c and −5.6 + 13i along c."]}, "run_times": {"this_property": ["r²SCAN single point with independent-particle optics (6 atoms, 1,215 k-points, 67 bands, k·p interpolation between the k-points): 35 s on 4 vCPUs (AMD EPYC)."]}}